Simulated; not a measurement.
{"formula": "AuGaAl", "space_group": "P4_2/mmc", "property": "Bader charges", "method": {"name": "r²SCAN, with Bader's analysis of the density", "program": "our DFT code", "known_error": "In our tests on over 100 crystals, our DFT code's and VASP's mean charges of an element differed by 0.01 e in the median, and by about 0.3 e at most, in perchlorates, where our DFT code's match a calculation with all the electrons."}, "notes": ["A Bader charge is not an oxidation state: in a salt it's usually smaller, and in an alloy it also counts how the atoms share the space.", "Our own script averages the atoms' charges, and gives any maximum of the density on a bond between two like atoms of a non-metal or metalloid to those atoms.", "Electrons between the atoms, as in an electride, count as an atom's unless the density has a maximum there.", "The values leave out spin–orbit coupling."], "values": {"mean_charges_e": {"Au": -2.38, "Ga": 0.53, "Al": 1.84}, "mean_basin_volumes_Å3": {"Au": 31.0, "Ga": 15.6, "Al": 8.3}}, "structure": {"cell": {"a": 4.251, "c": 6.071}, "sites": [["Au", "2c", 0, 0.5, 0], ["Ga", "2e", 0, 0, 0.25], ["Al", "2f", 0.5, 0.5, 0.25]], "relaxed_in": "r²SCAN", "starting_structure": "a calculated one from the Open Quantum Materials Database"}, "ground_state": {"method": "r²SCAN", "program": "our DFT code", "energy_above_hull_meV_per_atom": 16, "magnetic_order": "none"}, "notes_on_the_results": {"notes": ["The remaining notes are on the crystal's structure and ground state.", "The crystal lies 16 meV per atom above another structure of this formula, one from OQMD in space group P4/nmm."]}, "run_times": {"this_property": ["Our DFT code, r²SCAN single point with Bader charges (6 atoms, 810 k-points): 13 s on 4 vCPUs (AMD EPYC)."]}}